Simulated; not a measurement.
{"formula": "NaCaAlSi2O7", "space_group": "P2_1", "property": "band gap", "method": {"name": "HSE06, without phonons or spin–orbit coupling, but for the values that name the coupling", "program": "dft"}, "notes": ["Coordinates of k are in the reciprocal axes of the conventional cell."], "caution": "The crystal's structure or ground state is in some doubt; see the notes after the results.", "structure": {"cell": {"a": 5.047, "b": 7.615, "c": 7.637, "beta": 91.11}, "sites": [["Na", "2a", 0.0113, 0, 0.4289], ["Ca", "2a", 0.0111, 0.3161, 0.0951], ["Al", "2a", 0.4993, 0.1609, 0.7546], ["Si", "2a", 0.4572, 0.8024, 0.6104], ["Si", "2a", 0.4473, 0.518, 0.8944], ["O", "2a", 0.2392, 0.0188, 0.0854], ["O", "2a", 0.2292, 0.3072, 0.3723], ["O", "2a", 0.2929, 0.5847, 0.0715], ["O", "2a", 0.3112, 0.982, 0.6785], ["O", "2a", 0.3105, 0.3286, 0.8505], ["O", "2a", 0.3316, 0.7558, 0.4186], ["O", "2a", 0.3279, 0.6521, 0.7427]], "relaxed_in": "r²SCAN", "starting_structure": "a calculated one from the Materials Project"}, "values": {"band_gap_eV": 6.49, "gap_type": "indirect", "valence_top_at": "zone-boundary point k = (0.5, 0, 0)", "conduction_bottom_at": "Γ", "least_direct_gap_eV": 6.74, "least_direct_gap_at": "Γ", "band_gap_with_spin_orbit_eV": 6.49}, "ground_state": {"method": "r²SCAN", "program": "dft", "energy_above_hull_meV_per_atom": 1, "band_gap_eV": 5.43, "magnetic_order": "none"}, "notes_on_the_results": {"notes": ["Spin–orbit coupling doesn't change the gap in r²SCAN on this structure, and so is taken not to change HSE06's.", "The remaining notes are on the crystal's structure and ground state.", "Learned potentials relaxed some other structures of this formula and put them higher, and DFT didn't calculate them, so one may still be lower."], "on_the_method": {"known_error": "In our tests on 19 crystals other than halides to which it gave over 6 eV, HSE06 missed the measured gap, mostly an edge of absorption, by 0.65 eV on average, and was usually too narrow."}}, "run_times": {"this_property": ["HSE06 single point (24 atoms, 16 k-points): 13 s on 16 vCPUs (AMD EPYC).", "r²SCAN+SOC single point with band energies (24 atoms, 45 k-points, with a search for the band edges over many further k-points): 1.9 min on 16 vCPUs (Intel Xeon).", "Together these used 35 vCPU-minutes.", "Of these, the runs added for a study of the band edges with spin–orbit coupling (methods run: r²SCAN+SOC) used 31 vCPU-minutes.", "A calculation may also rest on runs that weren't added for it."]}}